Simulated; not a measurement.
{"formula": "Rb2TiI4F2", "space_group": "C2/m", "property": "spin–orbit splittings at the band edges", "method": {"name": "r²SCAN with spin–orbit coupling", "program": "dft", "known_error": "In our tests on 11 semiconductors with no atom heavier than tellurium, r²SCAN's split-off energies were typically 5% under the measured ones (in Carrier and Wei, arXiv:cond-mat/0403409), while its gaps are usually too narrow, and its spin splittings have had only one test against measurement (Sakano et al., arXiv:1205.3005)."}, "notes": ["The bands, and so the gap, were made self-consistent with spin–orbit coupling, with no atom moved.", "The crystal has an inversion, which with time reversal keeps every level twofold, so no band's spins are split.", "Coordinates of k are in the reciprocal axes of the conventional cell."], "caution": "The crystal's structure or ground state is in some doubt; see the notes after the results.", "structure": {"cell": {"a": 12.287, "b": 8.029, "c": 6.425, "beta": 102.3}, "sites": [["Rb", "4i", 0.3407, 0, 0.1745], ["Ti", "2a", 0, 0, 0], ["I", "8j", 0.104, 0.2452, 0.2802], ["F", "4i", 0.1221, 0, 0.881]], "relaxed_in": "r²SCAN+rVV10", "starting_structure": "a calculated one from the Alexandria database"}, "values": {"r²SCAN_gap_without_the_coupling_eV": 1.0, "r²SCAN_gap_with_the_coupling_eV": 0.96, "valence_top_at": "near k = (0.22, 0, 0.39)", "conduction_bottom_at": "zone-boundary point k = (1, 0, −0.5)", "valence_spin_splitting_meV": 0, "valence_spin_splitting_coefficient_α_eV_Å": 0, "conduction_spin_splitting_meV": 0, "conduction_spin_splitting_coefficient_α_eV_Å": 0}, "ground_state": {"method": "r²SCAN+rVV10", "program": "dft", "energy_above_hull_meV_per_atom": 48, "magnetic_order": "none"}, "notes_on_the_results": {"notes": ["Without the coupling, neither edge is a threefold level that lies clear of the other bands, so no split-off energy is given.", "The remaining notes are on the crystal's structure and ground state.", "The crystal's strongest bonds, judged by their lengths, formed layers before its relaxation, and now form a three-dimensional network.", "At its size, the gap in r²SCAN+rVV10 is typically 20 to 40% too narrow, by our tests, and can be under half the real one."]}, "run_times": {"this_property": ["r²SCAN single point, 2 runs (9 atoms): 18 s (30 k-points) and 25 s (135 k-points) on 4 vCPUs (Intel Xeon).", "r²SCAN single point with band energies, 3 runs (9 atoms, 30 k-points): from 22 s (bands at 15 k-points) to 32 s (bands at 75 k-points) on 4 vCPUs (Intel Xeon), summing to 82 s.", "r²SCAN+SOC single point with band energies (9 atoms, 30 k-points, with a search for the band edges over many further k-points): 13 s on 16 vCPUs (Intel Xeon).", "Together these used 12 vCPU-minutes."]}}